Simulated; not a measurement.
{"formula": "LaCuON", "space_group": "P4/nmm", "property": "relaxed structure and formation energy", "method": {"name": "r²SCAN", "program": "dft", "known_error": "On compounds other than oxides and halides in our tests, it missed measured formation enthalpies by 0.06 eV per atom and volumes by 1.6% on average. Its competing phases and elements may have used any of our builds. Put on one zero, their energies agreed within 0.13 meV per atom in nine of ten, but about one magnetic run in fifty ended in another state."}, "notes": ["DFT took every step of the relaxation. No distortion of lower symmetry was looked for, except any that an order of spins or orbitals brings, so the crystal may be unstable against one.", "The hull is built from a list of measured and predicted phases of these elements, in the same method. Most of those were relaxed by a learned potential and then loosely by DFT, which in a few left the potential's cell as it was.", "In our tests the cohesive energies of 22 transition metals missed by 0.4 eV per atom on average, and a compound carries its elements' errors in proportion.", "The states at the Fermi level are averaged over about 0.1 eV.", "Our list of phases has no other structure of this formula, so none was compared.", "r²SCAN can give a metal moments that are too large, or that the real one lacks, and can choose the wrong order."], "caution": "Some of these results are doubtful; see the notes after them.", "structure": {"origin_choice": 2, "cell": {"a": 3.901, "c": 7.567}, "sites": [["La", "2c", 0.25, 0.25, 0.3293], ["Cu", "2a", 0.75, 0.25, 0], ["O", "2b", 0.75, 0.25, 0.5], ["N", "2c", 0.25, 0.25, 0.9105]], "relaxed_in": "r²SCAN", "before_relaxation": {"source": "a calculated one from the Open Quantum Materials Database", "space_group": "P4/nmm", "origin_choice": 2, "cell": {"a": 3.833, "c": 7.652}, "sites": [["La", "2c", 0.25, 0.25, 0.328], ["Cu", "2a", 0.75, 0.25, 0], ["O", "2b", 0.75, 0.25, 0.5], ["N", "2c", 0.25, 0.25, 0.8927]]}}, "values": {"formation_energy_eV_per_atom": -1.415, "energy_above_hull_meV_per_atom": 382, "cohesive_energy_eV_per_atom": 5.28, "band_gap_eV": 0.0, "states_at_fermi_level_per_eV_per_atom": 0.12, "unenhanced_sommerfeld_coefficient_mJ_per_K2_per_mol_of_atoms": 0.29, "density_g_per_cm3": 6.7, "volume_Å3_per_atom": 14.4, "magnetic_order": "ferromagnetic", "kind_of_order_is_decided_in_this_method": false, "net_moment_μB_per_formula_unit": 1.0, "dimensions_of_bonding": 3, "is_polar": false, "nearest_neighbours_Å": {"Cu–N": 2.06, "La–O": 2.34}, "neighbours": {"La": "4 O at 2.34 Å and 4 Cu at 3.16 Å", "Cu": "4 N at 2.06 Å, 4 Cu at 2.76 Å and 4 La at 3.16 Å", "O": "4 La at 2.34 Å", "N": "4 Cu at 2.06 Å"}, "shortest_distances_of_other_pairs_Å": {"La–La": 3.78}, "lowest_mixture_of_other_formulas": [{"formula": "La2O3", "space_group": "P-3m1", "share_of_atoms": 0.417, "formation_energy_eV_per_atom": -3.683, "structure_is_from": "the Materials Project"}, {"formula": "LaN2", "space_group": "C2/c", "share_of_atoms": 0.25, "formation_energy_eV_per_atom": -1.047, "structure_is_from": "OQMD"}, {"formula": "Cu", "share_of_atoms": 0.25}, {"formula": "N2", "space_group": "Pa-3", "share_of_atoms": 0.083, "formation_energy_eV_per_atom": -0.016, "structure_is_from": "the Materials Project"}], "energy_above_that_mixture_meV_per_atom": 382, "lower_form_from_a_second_start": {"space_group": "P4/nmm", "origin_choice": 2, "cell": {"a": 4.064, "c": 7.447}, "sites": [["La", "2c", 0.25, 0.25, 0.3357], ["Cu", "2a", 0.75, 0.25, 0], ["O", "2b", 0.75, 0.25, 0.5], ["N", "2c", 0.25, 0.25, 0.99]]}}, "notes_on_the_results": {"notes": ["A second start reached a lower form with another magnetic state, so the kind of order isn't decided.", "In a separate calculation of its elastic constants at 0 K, a strain lowered the structure's energy, so it came out mechanically unstable. These values are for it undistorted.", "Through its 4 O, La shares edges with 4 La, and corners with 4 La (La–O–La 113°). Through its 4 N, Cu shares edges with 4 Cu, and corners with 4 Cu (Cu–N–Cu 142°).", "Started from a learned potential's guess instead, DFT relaxes the crystal into another form, with space group P4/nmm and 15.37 Å³ per atom, which is 42 meV per atom lower, and which the energy above the hull doesn't count. That form has no moments.", "Neighbours in that form: La has 4 O at 2.37 Å, 1 N at 2.57 Å and 4 Cu at 3.22 Å. Cu has 4 N at 2.03 Å, 4 Cu at 2.87 Å and 4 La at 3.22 Å. O has 4 La at 2.37 Å. N has 4 Cu at 2.03 Å and 1 La at 2.57 Å. The shortest La–La distance is 3.77 Å.", "The other values and the later notes are of the crystal, and not of that form.", "The formation energy is relative to double hcp La, fcc Cu, O₂ molecules and N₂ molecules.", "The magnetic order is undecided, since the lowest states are too close to rank with confidence.", "It has no gap, as the valence and conduction bands overlap, by at least 0.69 eV."]}, "run_times": {"relaxation_and_ground_state": ["The learned potential PET-MAD, first guess at the structure, which DFT may not use (8 atoms): 14 s on 4 vCPUs (AMD EPYC).", "r²SCAN single point, 17 runs: from 8 s (8 atoms, 72 k-points, spin-polarised) to 27 s (8 atoms, 384 k-points, spin-polarised, light settings) on 4 vCPUs (AMD EPYC), summing to 4.3 min.", "r²SCAN single point, 7 runs (spin-polarised): from 5 s (16 atoms, 200 k-points, light settings) to 23 s (32 atoms, 128 k-points, light settings) on 16 vCPUs (AMD EPYC), summing to 90 s.", "r²SCAN relaxation, 2 runs (8 atoms): 15 s (128 k-points, spin-polarised, 6 steps) and 16 s (384 k-points, 7 steps) on 4 vCPUs (AMD EPYC).", "r²SCAN relaxation (8 atoms, 384 k-points, spin-polarised, 11 steps): 16 s on 16 vCPUs (AMD EPYC).", "r²SCAN single point with band energies, 2 runs (8 atoms, 784 k-points, spin-polarised): 14 s (bands at 175 k-points) and 18 s (bands at 568 k-points) on 16 vCPUs (AMD EPYC).", "r²SCAN single point with band energies, 2 runs (8 atoms, 784 k-points, spin-polarised): 26 s (bands at 6 k-points) and 36 s (bands at 7 k-points) on 4 vCPUs (AMD EPYC).", "Together these used 61 vCPU-minutes."]}}